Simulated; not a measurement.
{"formula": "EuSn2I6", "space_group": "R-3m", "property": "magnetocrystalline anisotropy and orbital moments", "method": {"name": "r²SCAN with spin–orbit coupling, by second variation with a local stand-in for r²SCAN's exchange–correlation kernel in the spins' response, and then self-consistently", "program": "dft", "known_error": "On insulators of Gd and Eu in our tests, the results that passed our checks missed the measured anisotropy by up to 0.4 meV for each such atom."}, "notes": ["These values belong to the calculated collinear order, which may well not be the real one, and another order would have others.", "The finest k-mesh has 392 points, with 203 empty bands and a smearing of 0.05 eV.", "An element's sites are numbered as they come in the structure.", "The remaining notes are on the crystal's structure and ground state.", "r²SCAN can make the volume of a compound of divalent Eu 5% too small.", "r²SCAN puts europium's filled 4f states too high, so the real gap may be much wider than r²SCAN's.", "The ground state's two gaps alone don't show whether spin–orbit coupling has inverted the bands.", "With spin–orbit coupling a gap in r²SCAN+rVV10 is usually too narrow, unless the bands are inverted, so it needn't be nearer the real one than the gap without.", "r²SCAN+rVV10 can choose the wrong magnetic order, or give one to a crystal that really has none."], "caution": "Some of these results are doubtful; see the notes after them.", "structure": {"cell": {"a": 4.53, "c": 63.237}, "sites": [["Eu", "3a", 0, 0, 0], ["Sn", "6c", 0, 0, 0.445], ["I", "6c", 0, 0, 0.0827], ["I", "6c", 0, 0, 0.1927], ["I", "6c", 0, 0, 0.3037]], "relaxed_in": "r²SCAN+rVV10", "starting_structure": "a calculated one, made by putting other elements into a structure from the Materials Project or the Crystallography Open Database and relaxing it with the learned potential PET-OMat"}, "values": {}, "ground_state": {"method": "r²SCAN+rVV10", "program": "dft", "energy_above_hull_meV_per_atom": 6, "magnetic_order": "ferromagnetic", "kind_of_order_is_decided_in_this_method": false}, "notes_on_the_results": {"notes": ["None of the figures below is given as a value, since it is an oxide, a chalcogenide or a halide of Eu with under 0.5 eV of gap in r²SCAN, which is often false, as semilocal functionals put Eu's filled f levels too high, and then spoils the anisotropy.", "Spin–orbit coupling is added to the collinear state by second variation, and then self-consistently. In r²SCAN the spin moments within atomic spheres are Eu 6.92, I3 −0.04 μB. The net spin moment gives μ₀M = 0.22 T. Without spin–orbit coupling, and on a rough k-mesh, the gap is about 0.4 eV. With the coupling, the narrowest in the self-consistent runs is 0.09 eV.", "The spins come out lying in the plane at right angles to c. Along c they cost 0.140 meV per magnetic atom more, so K = −0.060 MJ/m³, to within about 0.002 from the k-points and their smearing.", "Orbital moments within atomic spheres, in second variation, with the spins along c and then along a, and positive where parallel to the atom's spin: Eu −0.020 and −0.020; I3 0.002 and 0.002 μB.", "The remaining notes are on the crystal's structure and ground state.", "The magnetic order is undecided, since the lowest states are too close to rank with confidence."]}, "run_times": {"this_property": ["r²SCAN single point with force-theorem magnetic anisotropy (9 atoms, 49 k-points, spin-polarised): 90 s on 4 vCPUs (Intel Xeon).", "r²SCAN single point with force-theorem magnetic anisotropy (9 atoms, 49 k-points, 392-point k-mesh for the non-self-consistent bands, spin-polarised): 1.7 min on 16 vCPUs (Intel Xeon).", "pymatgen, Ewald sums of magnetic dipoles: 1 s on 4 vCPUs (AMD EPYC).", "r²SCAN+SOC single point, 2 runs (9 atoms, 392 k-points): 9.9 to 19 min each on 16 vCPUs (Intel Xeon).", "r²SCAN+SOC single point, with its SCF unconverged (9 atoms, 392 k-points): 30 min on 16 vCPUs (Intel Xeon).", "Together these used 16 vCPU-hours."]}}